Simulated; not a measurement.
{"formula": "Nb2Rh9Pd", "space_group": "P4/mmm", "property": "relaxed structure and formation energy", "method": {"name": "r²SCAN", "program": "dft", "known_error": "On alloys and other crystals with few anions or none in our tests, it missed measured formation enthalpies by 0.05 eV per atom and volumes by 1.5% on average. Its competing phases and elements may have used any of our builds. Put on one zero, their energies agreed within 0.13 meV per atom in nine of ten, but about one magnetic run in fifty ended in another state."}, "notes": ["A learned potential took the relaxation's first steps, and DFT finished it. No distortion of lower symmetry was looked for, except any that an order of spins or orbitals brings, so the crystal may be unstable against one.", "The hull is built from a list of measured and predicted phases of these elements, in the same method. Most of those were relaxed by a learned potential and then loosely by DFT, which in a few left the potential's cell as it was.", "In our tests the cohesive energies of 22 transition metals missed by 0.4 eV per atom on average, and a compound carries its elements' errors in proportion.", "The states at the Fermi level are averaged over about 0.1 eV.", "A label such as Rh1 counts that element's sites, in the structure's order.", "The formation energy is relative to bcc Nb, fcc Rh and fcc Pd (ferromagnetic in r²SCAN, unlike the real metal; the moments lower that metal by about 10 meV per Pd atom).", "Our list of phases has no other structure of this formula, so none was compared."], "values": {"formation_energy_eV_per_atom": -0.361, "energy_above_hull_meV_per_atom": 31, "cohesive_energy_eV_per_atom": 5.85, "band_gap_eV": 0.0, "states_at_fermi_level_per_eV_per_atom": 0.77, "unenhanced_sommerfeld_coefficient_mJ_per_K2_per_mol_of_atoms": 1.82, "density_g_per_cm3": 11.76, "volume_Å3_per_atom": 14.34, "magnetic_order": "none", "dimensions_of_bonding": 3, "is_polar": false, "nearest_neighbours_Å": {"Nb–Rh": 2.68, "Rh–Rh": 2.71, "Rh–Pd": 2.73}, "neighbours": {"Nb": "12 Rh (4 at 2.68, 4 at 2.73 and 4 at 2.75 Å) [cuboctahedron]", "Rh1": "4 Pd at 2.73 Å and 8 Rh at 2.74 Å [cuboctahedron]", "Rh2": "8 Rh (4 at 2.72 and 4 at 2.73 Å) and 4 Nb at 2.75 Å [cuboctahedron]", "Rh3": "8 Rh (4 at 2.71 and 4 at 2.72 Å) and 4 Nb at 2.73 Å [cuboctahedron]", "Rh4": "2 Nb at 2.68 Å, 8 Rh (2 at 2.71, 4 at 2.73 and 2 at 2.74 Å) and 2 Pd at 2.74 Å [cuboctahedron]", "Pd": "12 Rh (4 at 2.73 and 8 at 2.74 Å) [cuboctahedron]"}, "shortest_distances_of_other_pairs_Å": {"Nb–Pd": 3.82, "Nb–Nb": 3.86, "Pd–Pd": 3.86}, "lowest_mixture_of_other_formulas": [{"formula": "NbRh3", "space_group": "P6_3/mmc", "share_of_atoms": 0.625, "formation_energy_eV_per_atom": -0.582, "structure_is_from": "the Materials Project"}, {"formula": "Rh", "share_of_atoms": 0.281}, {"formula": "NbPd8", "space_group": "I4/mmm", "share_of_atoms": 0.094, "formation_energy_eV_per_atom": -0.299, "structure_is_from": "OQMD"}], "energy_above_that_mixture_meV_per_atom": 31}, "structure": {"cell": {"a": 3.857, "c": 11.563}, "sites": [["Nb", "2g", 0, 0, 0.3303], ["Rh", "1c", 0.5, 0.5, 0], ["Rh", "2e", 0, 0.5, 0.5], ["Rh", "2h", 0.5, 0.5, 0.334], ["Rh", "4i", 0, 0.5, 0.1689], ["Pd", "1a", 0, 0, 0]], "relaxed_in": "r²SCAN", "before_relaxation": {"source": "a calculated one from the Alexandria database", "space_group": "P4/mmm", "cell": {"a": 3.899, "c": 11.659}, "sites": [["Nb", "2g", 0, 0, 0.3304], ["Rh", "1c", 0.5, 0.5, 0], ["Rh", "2e", 0, 0.5, 0.5], ["Rh", "2h", 0.5, 0.5, 0.3335], ["Rh", "4i", 0, 0.5, 0.1685], ["Pd", "1a", 0, 0, 0]]}}, "notes_on_the_results": {"notes": ["No lower state came from starting with parallel or opposed spins."]}, "run_times": {"relaxation_and_ground_state": ["The learned potential PET-MAD, first guess at the structure, which DFT may not use (12 atoms): 12 s on 4 vCPUs (Intel Xeon).", "r²SCAN single point, 20 runs (12 atoms): from 13 s (50 k-points, spin-polarised) to 66 s (243 k-points, spin-polarised, light settings) on 4 vCPUs (Intel Xeon), summing to 12 min.", "r²SCAN single point, 2 runs (24 atoms, spin-polarised, light settings): 10 s (98 k-points) and 15 s (100 k-points) on 16 vCPUs (AMD EPYC).", "r²SCAN relaxation (12 atoms, 256 k-points, 4 steps): 6 s on 16 vCPUs (AMD EPYC).", "r²SCAN single point with band energies (12 atoms, 256 k-points, bands at 126 k-points): 30 s on 16 vCPUs (Intel Xeon).", "Together these used 65 vCPU-minutes."]}}